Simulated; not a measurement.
{"step": "TiF4* + SiH3* → TiF3* + SiH3F*", "face": "C54-TiSi₂(111)", "about": "Part of a network of reactions for the thermal atomic layer deposition of TiSi2 on itself. The slab was cut from the crystal at rev-vdW-DF2's lattice (a = 4.805, b = 8.267, c = 8.541 Å), and is 6.9 Å thick, with its lowest 42% of atoms held and Si outermost. In rev-vdW-DF2 it had the lowest surface energy of 26 endings of 9 low-index faces that aren't polar, each in its smallest cell, at chemical potentials midway between those of the film's equilibria with its two neighbouring solids. In rev-vdW-DF2's tests of this slab with Cl, CO and an adatom, a finer k-mesh than the energies' moved an energy of adsorption by up to 0.01 eV (1.1%), a wider cell (where the site was the same) by 0.006 eV (0.5%), and more held layers by 0.04 eV (3.5%), where the percentages are of those energies' mean size. The film is taken to be this form of the crystal, though it may grow in another, or be amorphous.", "method": "Plane-wave PAW DFT in our DFT code. rev-vdW-DF2 made the structures and vibrations, from starts that learned potentials proposed, and r²SCAN+rVV10, optB88-vdW and RPBE are single points on those structures. optB88-vdW is close kin to rev-vdW-DF2, so their agreement shows little, and RPBE has no dispersion, so it binds large fragments too weakly. A star marks what is adsorbed. Each fragment is alone in its cell on a clean face, where a film that grows is crowded and rough. Energies are electronic, with no zero-point energy unless they say so. The slab is Ti24Si48, with its lowest 30 atoms held, in a cell of 1.36 nm² by 25 Å, with a dipole correction. Its k-mesh is 2×2 shifted for structures and 3×3 for energies, which are extrapolated from a Gaussian smearing of 0.2 eV. Each energy had a search for lower electronic states. rev-vdW-DF2's also tested for a magnet, and the other methods have spin only where it found one. Wavenumbers are with the slab held still, so by the reduced mass the stretch of a bond to one of its atoms is too low, by up to about half where that atom is much the lighter. Reactants and products are each at their lowest found, and apart, from runs that aren't among those timed here. For a metal complex that any cycle doses, a whole silane, H2, O2, O3 and N2O, that is only among the forms in which it lands from the gas. Atoms count as bonded within 1.22 times the sum of their covalent radii plus 0.1 Å, and hollows of different stacking aren't told apart.", "search": "The learned potential PET-MAD began 18 scans and 40 guesses with the bonds half made, and refined the lowest, which it also tried at 24 other places. Another learned potential climbed from 32 copies of the lowest tops. DFT tried 2 of the lowest paths, and a lower one may exist. Moves between sites and conformers are taken to be faster than the step. One calculator jumped between all these structures, which is the likely cause of any warning on its trajectory's energy.", "known_errors": ["Against 15 barriers of small molecules on Ru, Rh, Ir and NiAl, derived from measurements (three are those of functionals that match molecular beams, one of them RPBE), the mean absolute error was 0.41 eV (46% of the mean size) in rev-vdW-DF2, 0.50 (55%) in r²SCAN+rVV10, 0.35 (39%) in optB88-vdW and 0.16 (18%) in RPBE. On average rev-vdW-DF2 put the 7 from the gas 0.56 eV (77%) too low, the 5 splittings on the surface 0.29 eV (31%) too low and the 3 recombinations 0.28 eV (22%) too high. In rev-vdW-DF2, 29 differences between them of over 0.2 eV (0.87 on average) were 58% off, and 86% had the right sign. So rev-vdW-DF2 missed our pass mark (0.2 eV and 25%, with differences under 50% off and 85% right in sign). RPBE met it. Trends between faces are barely tested. No measured case had a halogen, a precursor or a large ligand, or was on Mo or a silicide.", "In all 26 whole reactions that were checked against tabulated enthalpies (of metal halides, carbonyls and RuO₄), all four methods put the way from the gaseous precursor to the film too far uphill, by a mean 1.6 to 1.9 eV a molecule (47% to 57% of the mean size). Their spread doesn't show this error, and how it's shared among the steps is unknown.", "A random 162 steps were searched again on PET-MAD alone, about three times as hard and from another seed. In rev-vdW-DF2 its top was over 0.1 eV lower (about 14% of a typical barrier) in 24, and that much higher in 11. Only 10 of the lower ones were converged saddles that lead to the products, and those were at most 0.5 eV lower.", "As a test of the program alone, VASP made r²SCAN+rVV10 single points on the same structures for 1099 steps of smaller fragments without spin. Its barriers differed from our DFT code's by a mean 0.004 eV (0.6% of their mean size), and by at most 0.03."], "outcome": "On the lowest proposed path DFT couldn't converge this step's saddle, so the barrier is only an estimate, which may be too high or too low. The top is no stationary point: DFT relaxed it with its reacting coordinates held where PET-MAD's path was highest, and with springs on any other bond within the adsorbate that was about to part. Its distances from the slab were held too, as a first relaxation slid away from that point or was otherwise unsound. ", "reaction_energy_eV": {"rev-vdW-DF2": -0.19, "r²SCAN+rVV10": -0.26, "optB88-vdW": -0.17, "RPBE": 0.17, "range": "0.43 eV, 218% of their mean size (0.09 eV without RPBE)", "signs": "differ, but only by RPBE's"}, "in_rev-vdW-DF2": {"apart": {"TiF4*": "no bond to the slab", "SiH3*": "Si to 1 Si and 1 Ti; H to 1 Ti", "TiF3*": "Ti to 2 Si and 1 Ti", "SiH3F*": "Si to 1 Si and 1 Ti; H to 1 Ti"}, "at_the_top": {"bonds_to_the_slab_Å": {"Ti1–Si(s)": [2.48], "Ti1–Ti(s)": [3.31], "F5–Ti(s)": [2.42], "H8–Ti(s)": [1.97]}, "own_bonds_Å": {"Ti1–F2": 1.78, "Ti1–F4": 1.77, "Ti1–F5": 1.83, "F3–Si6": 1.6, "Si6–H7": 1.49, "Si6–H8": 1.52, "Si6–H9": 1.48}, "bader_charge_e": -0.08, "bader_charges_e": {"Ti1": 1.94, "F2": -0.63, "F3": -0.85, "F4": -0.62, "F5": -0.71, "Si6": 2.8, "H7": -0.65, "H8": -0.7, "H9": -0.65}, "work_function_eV": {"clean": 4.68, "with_it": 4.87}, "d_band_centre_of_the_bonded_atoms_when_clean_eV": 1.13, "largest_move_of_a_slab_atom_Å": 0.19, "wavenumbers_cm-1": "58i 21 28 58 65 85 91 103 106 152 153 172 185 258 301 578 668 683 694 733 799 835 873 911 2053 2175 2208", "structure_Å": "Ti1 0.00 0.00 2.19; F2 0.88 -1.37 2.89; F3 -1.90 -2.42 3.40; F4 -1.17 0.82 3.24; F5 1.19 1.19 1.48; Si6 -1.75 -3.54 2.27; H7 -2.70 -4.65 2.55; H8 -2.24 -2.78 1.05; H9 -0.33 -3.97 2.21; Ti(s) 0.64 1.07 -0.88; Si(s) -1.04 -0.67 0.04; Ti(s) -2.26 -2.78 -0.92"}}, "notes": ["TiF4* is taken as it lands from the gas, with no full bond from its Ti to the slab. A form with one may be much lower, and may be the one in which it lands on another face."], "run_times": ["a search for a fragment's poses with the learned potential PET-MAD (77 atoms): 399 s on 16 vCPUs (AMD EPYC).", "a search for a step's saddles with the learned potential PET-MAD (81 atoms): 1,753 s on 16 vCPUs (AMD EPYC).", "rev-vdW-DF2 search for a saddle and its ends in our DFT code, with the learned potential PET-MAD choosing the steps (81 atoms): 3,465 s on 16 vCPUs (AMD EPYC).", "rev-vdW-DF2 relaxation of a slab in our DFT code (72 atoms): 25 s on 16 vCPUs (AMD EPYC).", "rev-vdW-DF2 single point on a slab in our DFT code, with a search for lower electronic states, 3 runs (72 to 81 atoms): 14 to 354 s each on 16 vCPUs (AMD EPYC).", "r²SCAN+rVV10 single point on a slab in our DFT code, with a search for lower electronic states, 2 runs (72 to 81 atoms): 85 to 154 s each on 16 vCPUs (AMD EPYC).", "optB88-vdW single point on a slab in our DFT code, with a search for lower electronic states, 2 runs (72 to 81 atoms): 27 to 59 s each on 16 vCPUs (AMD EPYC).", "RPBE single point on a slab in our DFT code, with a search for lower electronic states, 2 runs (72 to 81 atoms): 19 to 48 s each on 16 vCPUs (AMD EPYC).", "searches for saddles and their ends with a learned potential, and not DFT (81 atoms): 15 s on one shared H100.", "rev-vdW-DF2 relaxation of a held top in our DFT code, with the learned potential PET-MAD choosing the steps (81 atoms): 80 s on 16 vCPUs (AMD EPYC).", "rev-vdW-DF2 force constants of an adsorbate by finite differences in our DFT code, 2 runs (81 atoms): 464 to 465 s each on 16 vCPUs (AMD EPYC)."]}